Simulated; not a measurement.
{"formula": "CdNpI6", "space_group": "P-31m", "property": "relaxed structure and formation energy", "method": {"name": "r²SCAN+rVV10", "program": "dft", "known_error": "On compounds of Pa to Cm in our tests, with or without rVV10, it missed over 50 measured formation enthalpies by 0.07 to 0.08 eV per atom and 147 volumes by 2.2% on average. Its competing phases and elements may have used any of our builds."}, "notes": ["The values with spin–orbit coupling rest on a further run, with no atom moved and the spins started along c. All the others leave it out. With Pa to Cm we haven't tested the coupling's effect on the formation energy against measurement, and it can differ much between functionals and between programs.", "In our tests the cohesive energies of Th to Cm missed by up to 1 eV per atom.", "The formation energy is relative to hcp Cd, α-Np and solid I₂.", "Our list of phases has no other structure of this formula, so none was compared.", "A partly filled 5f shell has several states in r²SCAN, and a calculation can end in one that is up to 0.1 eV per atom above the lowest, with another gap and another ranking of the magnetic orders.", "The moments on neptunium are the spins alone, without the orbital moment, which opposes the spin and is usually as large or larger. The real moments on neptunium, and their order, may be quite different, or they may vanish.", "Neptunium has no stable isotope, so this crystal is radioactive.", "Its gap is called direct or indirect in the zone of the magnetic cell, which is twice as large as the crystal's primitive cell and folds its bands. r²SCAN puts the filled 5f levels of neptunium too high and the empty ones too low, so the real gap may be much wider than r²SCAN's, as it was by 1.5 to 2 eV in our tests of three dioxides.", "r²SCAN+rVV10 can choose the wrong magnetic order, or give one to a crystal that really has none."], "structure": {"cell": {"a": 7.296, "c": 7.168}, "sites": [["Cd", "1a", 0, 0, 0], ["Np", "1b", 0, 0, 0.5], ["I", "6k", 0.3295, 0, 0.2498]], "relaxed_in": "r²SCAN+rVV10", "before_relaxation": {"source": "a calculated one from the Alexandria database", "space_group": "C2/m", "cell": {"a": 7.918, "b": 13.702, "c": 7.308, "beta": 92.04}, "sites": [["Cd", "2a", 0, 0, 0], ["Np", "2c", 0, 0, 0.5], ["I", "4i", 0.3046, 0, 0.7593], ["I", "8j", 0.1524, 0.1523, 0.2583]]}}, "values": {"formation_energy_eV_per_atom": -0.947, "energy_above_hull_meV_per_atom": 32, "cohesive_energy_eV_per_atom": 2.82, "band_gap_eV": 1.17, "gap_is_direct": false, "least_direct_gap_eV": 1.21, "density_g_per_cm3": 5.58, "volume_Å3_per_atom": 41.31, "magnetic_order": "antiferromagnetic", "kind_of_order_is_decided_in_this_method": true, "net_moment_μB_per_formula_unit": 0.0, "formation_energy_with_spin_orbit_eV_per_atom": -0.935, "band_gap_with_spin_orbit_eV": 1.12, "dimensions_of_bonding": 1, "is_polar": false, "nearest_neighbours_Å": {"Cd–I": 3.0, "Np–I": 3.0}, "neighbours": {"Cd": "6 I at 3.00 Å [CdI₆ octahedron]", "Np": "6 I at 3.00 Å [NpI₆ octahedron]", "I": "1 Cd at 3.00 Å and 1 Np at 3.00 Å"}, "shortest_distances_of_other_pairs_Å": {"Cd–Np": 3.58}, "lowest_mixture_of_other_formulas": [{"formula": "NpI3", "space_group": "Cmcm", "share_of_atoms": 0.5, "formation_energy_eV_per_atom": -1.425, "structure_is_from": "the Materials Project"}, {"formula": "CdI2", "space_group": "P6_3mc", "share_of_atoms": 0.375, "formation_energy_eV_per_atom": -0.71, "structure_is_from": "the Materials Project"}, {"formula": "I2", "share_of_atoms": 0.125}], "energy_above_that_mixture_meV_per_atom": 32}, "notes_on_the_results": {"notes": ["DFT reaches this structure both by itself and after a learned potential has taken the relaxation's first steps. No distortion of lower symmetry was looked for, except any that an order of spins or orbitals brings, so the crystal may be unstable against one.", "The hull is built from a list of measured and predicted phases of these elements, in the same method. Most of those were relaxed by a learned potential and then loosely by DFT, which in a few left the potential's cell as it was. Where a further search of such a phase's structure and magnetic order ended lower and lowers the hull, that result counts.", "The crystal's relaxation began in space group C2/m with 8 atoms in the primitive cell, and ended within 0.03 Å of the higher symmetry of space group P-31m.", "Through its 6 I, Cd shares faces with 2 Np. Through its 6 I, Np shares faces with 2 Cd.", "The strongest bonds, judged by their lengths, form chains, and the shortest contact between those is I–I at 4.24 Å."]}, "run_times": {"relaxation_and_ground_state": ["The learned potential PET-OMat, first guess at the structure, which DFT may not use (8 atoms): 12 s on 4 vCPUs (AMD EPYC).", "r²SCAN+rVV10 single point, 5 runs (8 atoms, spin-polarised): from 73 s (48 k-points, light settings) to 4.9 min (36 k-points) on 4 vCPUs (Intel Xeon), summing to 13 min.", "r²SCAN+rVV10 single point, 10 runs (spin-polarised, light settings): from 46 s (8 atoms, 80 k-points) to 1.8 min (16 atoms, 16 k-points) on 16 vCPUs (Intel Xeon), summing to 12 min.", "r²SCAN+rVV10 relaxation, 9 runs (spin-polarised): from 51 s (8 atoms, 16 k-points, 2 steps) to 6.3 min (16 atoms, 16 k-points, 8 steps) on 16 vCPUs, summing to 31 min.", "r²SCAN+rVV10 single point with band energies, 3 runs (16 atoms, spin-polarised): from 2.6 min (8 k-points, bands at 14 k-points) to 4.7 min (80 k-points, bands at 102 k-points) on 16 vCPUs (Intel Xeon), summing to 11 min.", "r²SCAN+rVV10+SOC single point with band energies (16 atoms, 8 k-points, bands at 14 k-points): 9.4 min on 16 vCPUs (Intel Xeon).", "Together these used 18 vCPU-hours."]}}